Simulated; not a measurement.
{"formula": "ScPd2Zn9", "space_group": "R-3m", "property": "optical response and colour of a metal", "method": {"name": "r²SCAN", "program": "dft", "known_error": "In our tests on 21 metals, its reflectance near 633 nm missed the measured one by 4 percentage points in the median, but by 19 to 28 in copper, TiN and AuAl₂, and in an earlier test by 38 in VN."}, "notes": ["The spectrum is that of independent particles, without local fields or spin–orbit coupling. The free electrons' damping isn't calculated, but taken as 0.1 eV. The transitions between bands are smeared by 0.1 eV, and their lifetimes, which would smooth peaks and dips, are left out.", "A reflectance is a flat surface's at normal incidence, and the colour is that of its mirror reflection in daylight. They and ε are means over polarisations. The film is free-standing and has that mean ε, and the sunlight is AM1.5G. The sphere is far smaller than the wavelength, and a value for a range is a mean over photon energy.", "The lowest plasmon is taken as the first energy at which ε₁ rises through zero with an ε₂ under 2, or under 5 if that zero is sharp. The strongest peak of energy loss can lie far higher. Over 8 eV ε₁ often grazes zero, so the plasmon can be many eV wide, and another zero could have counted. Its energy hasn't been tested against measurement."], "structure": {"cell": {"a": 4.996, "c": 24.387}, "sites": [["Sc", "3a", 0, 0, 0], ["Pd", "6c", 0, 0, 0.1399], ["Zn", "3b", 0, 0, 0.5], ["Zn", "6c", 0, 0, 0.3336], ["Zn", "18h", 0.1632, 0.8368, 0.2453]], "relaxed_in": "r²SCAN", "starting_structure": "a calculated one from the Alexandria database"}, "values": {"unscreened_plasma_energy_of_free_electrons_eV": 3.38, "least_unscreened_plasma_energy_over_polarisations_eV": 2.63, "polarisation_of_plasmon_and_onset": "across c", "lowest_plasmon_eV": 13.04, "interband_onset_eV": null, "reflectance_percent": {"450 nm": 55, "550 nm": 55, "633 nm": 57, "650 nm": 58}, "permittivity_at_633_nm": {"ε1": -1.6, "ε2": 22}, "interband_ε2": {"0.5 eV": 64, "0.75 eV": 75, "1 eV": 56, "1.25 eV": 41, "1.5 eV": 28, "2 eV": 21, "3 eV": 18, "5 eV": 6.7}, "plasmonic_quality_−ε1/ε2_at_633_nm": 0.08, "colour_CIELAB": {"L*": 79, "a*": 1, "b*": 0, "C*": 1}, "sunlight_absorbed_by_an_opaque_piece_percent": 38, "daylight_through_a_10_nm_film_percent": 20, "width_of_hyperbolic_range_eV": 0.0, "absorption_of_a_small_sphere_in_water_um2_per_um3": {"400 to 700 nm": 13, "700 to 1350 nm": 4.4}, "mean_interband_ε2_from_800_to_2500_nm": 54}, "ground_state": {"method": "r²SCAN", "program": "dft", "energy_above_hull_meV_per_atom": 81, "magnetic_order": "none"}, "notes_on_the_results": {"notes": ["The free electrons' plasma energy is 3.38 eV (3.7 across c and 2.6 along c). The plasmon is given for light polarised across c, where the crystal conducts best. That polarisation's ε₁ first rises through zero at 0.39 eV, but with an ε₂ of 67 that is too damped to count as a plasmon. The lowest zero that is sharp, or has little loss, is the plasmon at 13.04 eV.", "Up to 8 eV, the mean ε₂ of the transitions between bands has a local peak of 78 at 0.7 eV. For light polarised across c, the ε₂ of the transitions between bands is already over 1 at 0.3 eV, the lowest energy that is looked at, so no onset is given. A clear window, in which it stays under 1 just above the plasmon, is looked for only where the plasmon lies under 5 eV.", "At 633 nm, by axis, ε is 1.1 + 23i across c and −7.2 + 20i along c. Depending on the polarisation, it reflects 55% across c and 62% along c, a contrast of 7 points.", "The absorption of a small sphere of it in water has no strong, clear peak between 0.5 and 5 eV, but rises to 77 μm² per μm³ by 5 eV. The sphere's plasmon needs ε₁ near −3.5 and a small ε₂.", "From 2.31 eV to 2.92 eV, ε₁ is negative for one polarisation and positive for another, and that is the widest of several such stretches. But to count as hyperbolic it has to be larger in size than ε₂ in both, and no such range is 0.05 eV wide. Within that stretch it comes nearest at 2.80 eV, where ε is −4.8 + 16i across c and 4.6 + 20i along c."]}, "run_times": {"this_property": ["r²SCAN single point with independent-particle optics (12 atoms, 392 k-points, 147 bands, k·p interpolation between the k-points): 2.0 min on 4 vCPUs (AMD EPYC)."]}}